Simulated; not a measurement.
{"formula": "InSnS2", "space_group": "P-1", "property": "refractive index and optical absorption", "method": {"name": "r²SCAN+rVV10 by independent particles, moved to HSE06's gap, without excitons, local fields, phonons or spin–orbit coupling", "program": "dft", "known_error": "In our tests on 54 crystals with direct gaps over 1.2 eV, it missed the refractive index measured below the gap by 3% on average, while Abbe numbers were about a quarter too high, and absorption near the edge was often only half the measured."}, "notes": ["Coordinates of k are in the reciprocal axes of the conventional cell."], "caution": "Some of these results are doubtful; see the notes after them.", "values": {"refractive_index_at_long_wavelengths": 3.41, "electronic_permittivity": 11.7, "refractive_index_at_589_nm": 3.66, "refractive_index_at_589_nm_by_polarisation": {"at 30° from b": 3.27, "at 54° from c": 3.78, "at 51° from c": 3.94}, "birefringence_at_long_wavelengths": 0.632, "birefringence_at_589_nm": 0.672, "abbe_number": null, "onset_of_direct_absorption_at_1_per_μm_eV": 1.08, "onset_above_band_gap_eV": 0.23, "onset_of_direct_absorption_at_10_per_μm_eV": 1.21, "direct_absorption_at_589_nm_per_μm": 17, "efficiency_of_an_ideal_solar_cell_0.5_μm_thick_by_direct_absorption_percent": 23.2}, "structure": {"cell": {"a": 7.125, "b": 9.137, "c": 14.756, "alpha": 72.52, "beta": 70.9, "gamma": 65.81}, "sites": [["In", "2i", -0.0049, 0.3183, 0.3744], ["In", "2i", 0.298, 0.549, 0.1181], ["In", "2i", 0.4153, 0.9566, 0.1148], ["In", "2i", 0.4158, 0.2215, 0.3841], ["Sn", "2i", 0.039, 0.1067, 0.6236], ["Sn", "2i", 0.2513, 0.9244, 0.8804], ["Sn", "2i", 0.1117, 0.6355, 0.8761], ["Sn", "2i", 0.462, 0.6776, 0.3862], ["S", "2i", 0.1174, 0.1028, 0.2503], ["S", "2i", 0.0684, 0.4599, 0.7804], ["S", "2i", 0.1334, 0.8621, 0.0949], ["S", "2i", 0.2693, 0.8451, 0.5398], ["S", "2i", 0.2546, 0.4738, 0.5143], ["S", "2i", 0.3491, 0.3744, 0.0042], ["S", "2i", 0.5093, 0.4411, 0.244], ["S", "2i", 0.3584, 0.0449, 0.6856]], "relaxed_in": "r²SCAN+rVV10", "starting_structure": "a calculated one from the Alexandria database"}, "ground_state": {"method": "r²SCAN+rVV10", "program": "dft", "energy_above_hull_meV_per_atom": 122, "magnetic_order": "none"}, "notes_on_the_results": {"notes": ["Every transition is moved up by 0.25 eV, which makes the least direct gap 1.08 eV, as in HSE06. The band gap in HSE06 is 0.86 eV, and without phonons nothing is absorbed between the two.", "The transition across r²SCAN+rVV10's least direct gap, at a point near k = (0.29, 0.29, −0.07), is allowed: its Kane energy 2|p|²/m is 1.04 eV, as a mean over polarisations.", "Some polarisation reaches 1 per μm at 1.08 eV, and at 1.49 eV all of them do, a spread of 0.41 eV. The first polarisation lies at 34° from a and the last at 39° from c, 89° apart.", "Up to 8 eV, the mean ε₂, smoothed by 0.1 eV, has a peak of 12 at 4.4 eV.", "Light of 589 nm lies above the direct gap, so the index there is the real part of a complex one, which we haven't tested and which can change fast with the wavelength. The mean index rises by 0.0260 from 656 to 486 nm, for an Abbe number of 102.6, which doesn't count, since the crystal absorbs at or near those wavelengths.", "Sunlight (AM1.5G) offers 52.2 mA/cm² above the band gap of 0.86 eV, of which a film 500 nm thick on a mirror, with no reflection at its front, absorbs 44.4 by direct transitions. With only the radiative loss of a perfect absorber with that gap, a film's efficiency would be 23.2%.", "The onsets share the error of HSE06's gap. In our tests on 27 semiconductors to which it gave under 1 eV, HSE06 missed the measured gap by 0.2 eV on average.", "The remaining notes are on the crystal's structure and ground state.", "The crystal's relaxation moved far from the starting structure.", "At its size, the gap in r²SCAN+rVV10 is typically 20 to 40% too narrow, by our tests, and can be under half the real one."]}, "run_times": {"this_property": ["HSE06 single point with band energies (32 atoms, 12 k-points, bands at 9 k-points): 99 s on 32 vCPUs (Intel Xeon).", "r²SCAN+rVV10 single point with independent-particle optics (32 atoms, 48 k-points, 12-point k-mesh for the optics, 303 bands, k·p interpolation between the k-points): 1.8 min on 16 vCPUs (Intel Xeon).", "r²SCAN+rVV10 single point with independent-particle optics (32 atoms, 48 k-points, 1 k-point for the optics, 48 empty bands): 64 s on 16 vCPUs (Intel Xeon).", "Together these used 99 vCPU-minutes."]}}